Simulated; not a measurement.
{"step": "Sc(CH3NC(CH3)NCH2)(Me-amd)* → Sc(Me-amd)* + CH3NC(CH3)NCH2*", "abbreviations": {"Me-amd": "N,N'-dimethylacetamidinate, C4H9N2"}, "face": "ScSi(010)", "about": "Part of a network of reactions for the thermal atomic layer deposition of ScSi on itself. The slab was cut from the crystal at rev-vdW-DF2's lattice (a = 3.975, b = 9.870, c = 3.658 Å), and is 7.6 Å thick, with its lowest 50% of atoms held and Sc and Si outermost. In rev-vdW-DF2 it had the lowest surface energy of 26 endings of 9 low-index faces that aren't polar, each in its smallest cell, at chemical potentials midway between those of the film's equilibria with its two neighbouring solids. In rev-vdW-DF2's tests of this slab with Cl, CO and an adatom, a finer k-mesh than the energies' moved an energy of adsorption by up to 0.01 eV (0.6%), a wider cell (where the site was the same) by 0.007 eV (0.3%), and more held layers by 0.02 eV (1.1%), where the percentages are of those energies' mean size. Its low work function can bring the program's warning of density in the vacuum, but 7.5 Å more vacuum moved the energies of HN(CH₃)₂, CH₃ and Br by at most 0.001 eV (0.1% of their binding).", "method": "Plane-wave PAW DFT in our DFT code. rev-vdW-DF2 made the structures and vibrations, from starts that learned potentials proposed, and r²SCAN+rVV10, optB88-vdW and RPBE are single points on those structures. optB88-vdW is close kin to rev-vdW-DF2, so their agreement shows little, and RPBE has no dispersion, so it binds large fragments too weakly. A star marks what is adsorbed. Each fragment is alone in its cell on a clean face, where a film that grows is crowded and rough. Energies are electronic, with no zero-point energy unless they say so. The slab is Sc44Si44, with its lowest 44 atoms held, in a cell of 1.60 nm² by 25 Å, with a dipole correction. Its k-mesh is 2×2 shifted for structures and 2×2 shifted for energies, which are extrapolated from a Gaussian smearing of 0.2 eV. Each energy had a search for lower electronic states. rev-vdW-DF2's also tested for a magnet, and the other methods have spin only where it found one. Wavenumbers are with the slab held still, so by the reduced mass the stretch of a bond to one of its atoms is too low, by up to about half where that atom is much the lighter. Reactants and products are each at their lowest found, and apart, from runs that aren't among those timed here. Atoms count as bonded within 1.22 times the sum of their covalent radii plus 0.1 Å, and hollows of different stacking aren't told apart.", "search": "The learned potential PET-MAD began 32 scans, and refined the lowest, which it also tried at 24 other places. Another learned potential climbed from 32 copies of the lowest tops. DFT tried 2 of the lowest paths, and a lower one may exist. Moves between sites and conformers are taken to be faster than the step. One calculator jumped between all these structures, which is the likely cause of any warning on its trajectory's energy.", "known_errors": ["Against 15 barriers of small molecules on Ru, Rh, Ir and NiAl, derived from measurements (three are those of functionals that match molecular beams, one of them RPBE), the mean absolute error was 0.41 eV (46% of the mean size) in rev-vdW-DF2, 0.50 (55%) in r²SCAN+rVV10, 0.35 (39%) in optB88-vdW and 0.16 (18%) in RPBE. On average rev-vdW-DF2 put the 7 from the gas 0.56 eV (77%) too low, the 5 splittings on the surface 0.29 eV (31%) too low and the 3 recombinations 0.28 eV (22%) too high. In rev-vdW-DF2, 29 differences between them of over 0.2 eV (0.87 on average) were 58% off, and 86% had the right sign. So rev-vdW-DF2 missed our pass mark (0.2 eV and 25%, with differences under 50% off and 85% right in sign). RPBE met it. Trends between faces are barely tested. No measured case had a halogen, a precursor or a large ligand, or was on Mo or a silicide.", "In all 26 whole reactions that were checked against tabulated enthalpies (of metal halides, carbonyls and RuO₄), all four methods put the way from the gaseous precursor to the film too far uphill, by a mean 1.6 to 1.9 eV a molecule (47% to 57% of the mean size). Their spread doesn't show this error, and how it's shared among the steps is unknown.", "A random 162 steps were searched again on PET-MAD alone, about three times as hard and from another seed. In rev-vdW-DF2 its top was over 0.1 eV lower (about 14% of a typical barrier) in 24, and that much higher in 11. Only 10 of the lower ones were converged saddles that lead to the products, and those were at most 0.5 eV lower.", "As a test of the program alone, VASP made r²SCAN+rVV10 single points on the same structures for 1099 steps of smaller fragments without spin. Its barriers differed from our DFT code's by a mean 0.004 eV (0.6% of their mean size), and by at most 0.03."], "outcome": "The top is a saddle that was converged on DFT's forces, with a negative curvature along its mode. DFT relaxations from its two sides gave the structures before and after it. Those could stop at 0.05 eV/Å, so either may be a shelf and no true minimum.", "top_above_the_reactants_eV": {"rev-vdW-DF2": 2.13, "r²SCAN+rVV10": 2.12, "optB88-vdW": 2.1, "RPBE": 2.08, "range": "0.05 eV, 2% of their mean size (0.03 eV without RPBE)"}, "reaction_energy_eV": {"rev-vdW-DF2": 1.68, "r²SCAN+rVV10": 1.64, "optB88-vdW": 1.69, "RPBE": 1.36, "range": "0.33 eV, 21% of their mean size (0.05 eV without RPBE)", "signs": "agree"}, "rates": {"about": "By transition-state theory, at kT/h over the highest in free energy of the top and the two sides, with no tunnelling, diffusion or count of equivalent paths. Where two fragments meet, a constant is per site, and is to be multiplied by both coverages. The adsorbate's atoms vibrate harmonically on a rigid slab, with imaginary modes and those under 50 cm⁻¹ raised to that, which understates the entropy of what is loosely bound.", "°C": [200, 300, 400], "forward": {"rev-vdW-DF2_zero_point_change_to_the_top_eV": -0.05, "rev-vdW-DF2_prefactor_over_the_top_at_300_°C_per_s": "2.9e+12", "log10_rate_constant_per_s": {"rev-vdW-DF2": [-9.7, -5.8, -3.1], "r²SCAN+rVV10": [-9.6, -5.8, -3.0], "optB88-vdW": [-9.4, -5.6, -2.9], "RPBE": [-9.1, -5.4, -2.7], "range": [0.6, 0.4, 0.4], "range_without_RPBE": [0.3, 0.2, 0.2]}}, "backward": {"rev-vdW-DF2_zero_point_change_to_the_top_eV": -0.04, "rev-vdW-DF2_prefactor_over_the_top_at_300_°C_per_s": "1.5e+12", "log10_rate_constant_per_s": {"rev-vdW-DF2": [7.8, 8.5, 9.1], "r²SCAN+rVV10": [7.4, 8.2, 8.8], "optB88-vdW": [8.2, 8.9, 9.4], "RPBE": [4.9, 6.2, 7.1], "range": [3.3, 2.7, 2.3], "range_without_RPBE": [0.8, 0.7, 0.6]}}}, "in_rev-vdW-DF2": {"apart": {"Sc(CH3NC(CH3)NCH2)(Me-amd)*": "Sc to 4 Sc and 1 Si; C to 1 Sc; N to 1 Sc (×4)", "Sc(Me-amd)*": "Sc to 4 Sc and 1 Si; N to 1 Sc (×2)", "CH3NC(CH3)NCH2*": "C to 2 Sc; N to 1 Sc (×2)"}, "along_the_path": {"before": {"eV_against_the_top_on_the_structures_mesh": -0.72, "parting_Sc1–N11_Å": 2.21, "bonded": "Sc to 3 Sc and 1 Si; C to 1 Sc (×2); N to 1 Sc (×4)"}, "top": {"eV_against_the_top_on_the_structures_mesh": 0.0, "parting_Sc1–N11_Å": 3.59, "bonded": "Sc to 4 Sc and 1 Si; C to 1 Sc (×2); N to 1 Sc (×4)"}, "after": {"eV_against_the_top_on_the_structures_mesh": -0.13, "parting_Sc1–N11_Å": 4.51, "bonded": "Sc to 4 Sc and 1 Si; C to 1 Sc (×3); N to 1 Sc (×3); N to 2 Sc"}}, "at_the_top": {"bonds_to_the_slab_Å": {"Sc1–Si(s)": [2.64], "Sc1–Sc(s)": [3.3, 3.35, 3.36, 3.5], "C2–Sc(s)": [2.35], "N5–Sc(s)": [2.32], "C6–Sc(s)": [2.64], "N11–Sc(s)": [2.23], "N20–Sc(s)": [2.13], "N26–Sc(s)": [2.13]}, "own_bonds_Å": {"C2–N5": 1.43, "N5–C6": 1.32, "C6–C7": 1.5, "C6–N11": 1.38, "N11–C12": 1.44, "Sc1–N20": 2.23, "C16–N20": 1.46, "Sc1–C21": 2.17, "N20–C21": 1.43, "C21–C22": 1.5, "Sc1–N26": 2.24, "C21–N26": 1.43, "N26–C27": 1.47}, "bader_charge_e": -1.69, "bader_charges_e": {"Sc1": 1.25, "C2": -0.03, "N5": -1.25, "C6": 0.93, "C7": 0.0, "N11": -1.21, "C12": 0.33, "C16": 0.3, "N20": -1.22, "C21": 0.4, "C22": 0.04, "N26": -1.22, "C27": 0.29}, "work_function_eV": {"clean": 2.94, "with_it": 2.93}, "d_band_centre_of_the_bonded_atoms_when_clean_eV": 1.38, "moment_of_the_cell_μB": 0.85, "largest_move_of_a_slab_atom_Å": 0.41, "wavenumbers_cm-1": "51i 63 72 81 83 91 102 121 125 142 149 157 177 186 189 208 219 247 257 274 286 307 314 350 357 363 381 389 409 479 481 509 529 563 567 735 772 860 908 949 981 991 1006 1049 1063 1073 1076 1081 1098 1112 1138 1153 1160 1202 1268 1306 1329 1347 1380 1388 1391 1391 1398 1401 1402 1416 1431 1432 1434 1444 1452 1470 1484 2572 2790 2794 2826 2852 2874 2875 2882 2885 2927 2936 2940 2969 2973 2999 3034 3050", "structure_Å": "Sc1 0.00 0.00 2.18; C2 -3.88 3.32 2.28; H3 -4.53 3.48 3.16; H4 -3.01 4.01 2.36; N5 -3.40 1.98 2.14; C6 -4.06 0.94 2.63; C7 -5.32 1.11 3.42; H8 -6.08 1.60 2.77; H9 -5.16 1.79 4.27; H10 -5.74 0.17 3.79; N11 -3.58 -0.28 2.20; C12 -4.21 -1.47 2.70; H13 -5.31 -1.56 2.46; H14 -4.18 -1.57 3.80; H15 -3.71 -2.35 2.26; C16 -0.81 -2.89 2.97; H17 -1.61 -3.21 2.28; H18 -1.29 -2.24 3.74; H19 -0.44 -3.80 3.49; N20 0.25 -2.21 2.22; C21 1.22 -1.57 3.05; C22 1.75 -2.28 4.26; H23 2.35 -1.61 4.89; H24 2.41 -3.13 3.95; H25 0.95 -2.69 4.88; N26 2.09 -0.78 2.24; C27 2.98 0.09 3.02; H28 3.47 0.82 2.35; H29 3.77 -0.48 3.54; H30 2.43 0.69 3.78; Si(s) 0.00 0.10 -0.46; Sc(s) 2.66 -0.50 0.20; Sc(s) -0.17 -2.62 0.17; Sc(s) 0.40 2.76 0.06; Sc(s) -2.75 0.65 0.35; Sc(s) -4.81 3.78 0.18"}}, "notes": ["Whatever has over nine atoms other than H is in a wider cell than the rest. Each energy is taken against its own cell's clean slab."], "run_times": ["a search for a fragment's poses with the learned potential PET-MAD (118 atoms): 1,604 s on 16 vCPUs (Intel Xeon).", "a search for a step's saddles with the learned potential PET-MAD (118 atoms): 2,681 s on 16 vCPUs (Intel Xeon).", "rev-vdW-DF2 search for a saddle and its ends in our DFT code, with the learned potential PET-MAD choosing the steps, 2 runs (118 atoms): 909 to 2,013 s each on 16 vCPUs (AMD EPYC, Intel Xeon).", "rev-vdW-DF2 relaxation of a slab in our DFT code (88 atoms): 95 s on 16 vCPUs (Intel Xeon).", "rev-vdW-DF2 single point on a slab in our DFT code, with a search for lower electronic states, 3 runs (88 to 118 atoms): 84 to 583 s each on 16 vCPUs (AMD EPYC, Intel Xeon).", "r²SCAN+rVV10 single point on a slab in our DFT code, with a search for lower electronic states, 2 runs (88 to 118 atoms): 126 to 412 s each on 16 vCPUs (AMD EPYC, Intel Xeon).", "optB88-vdW single point on a slab in our DFT code, with a search for lower electronic states, 2 runs (88 to 118 atoms): 48 to 800 s each on 16 vCPUs (AMD EPYC, Intel Xeon).", "RPBE single point on a slab in our DFT code, with a search for lower electronic states, 2 runs (88 to 118 atoms): 42 to 279 s each on 16 vCPUs (AMD EPYC).", "searches for saddles and their ends with a learned potential, and not DFT (118 atoms): 50 s on one shared H100.", "rev-vdW-DF2 force constants of an adsorbate by finite differences in our DFT code, 5 runs (118 atoms): 1,341 to 2,976 s each on 16 vCPUs (AMD EPYC, Intel Xeon)."]}